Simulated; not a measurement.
{"material": "amorphous Ta₅₄Nb₂₄Zr₂₂ oxide", "family": "optical oxide films and glasses", "design": {"base": "Ta", "second": "Zr", "second_percent": 22, "third": "Nb", "third_percent": 24, "fourth": null, "fourth_percent": 0}, "nominal_atomic_percent": {"Nb": 7.08, "O": 70.5, "Ta": 15.93, "Zr": 6.49}, "method": "One cell of this glass, which learned potentials quenched from the melt and DFT then relaxed. One cell's values scatter about the glass's. Springs kept the hot anions from pairing. So fast a quench leaves more disorder than a real glass has, and the composition may really crystallise or unmix. VASP then calculated the cells in r²SCAN+rVV10 at one k-point, without spin. A cell counts as relaxed if no force is over 0.15 eV/Å. A learned potential proposes how the ions follow a strain or a field, and directions in which it slides are pinned. That can leave one cell's modulus a fifth too high. The moduli are Voigt's averages, an upper bound. Neighbours are counted within 1.32 times the cation's usual distance to its three nearest anions, and their means are over the cations. The mean bond length averages each kind of bond's median. The formation energy is from the elements' crystals and molecules, whose runs had their own cutoff and k-meshes, with no correction. The electrons' responses are plain r²SCAN's. The spectrum is of independent electrons on a finer mesh, with the empty bands raised by HSE06's shift. Tauc's line is fitted where α is 30,000 to 200,000 per cm, and no gap is given where it ends well below the cells' lowest transitions. The index is at 633 nm, from ε∞ in a finite field, with that spectrum's dispersion.", "check_against_measurements": {"summary": "Against measurements on dense films and bulk glasses of oxides and oxynitrides, this method's mean error, and its root-mean-square error in a change, were: density 1% low and 5% (45 cases); Young's modulus 18% low and 21% (29 cases); index 1% high and 3% (34 cases); dielectric constant κ 3% low and 37% (76 cases); Tauc gap 13% low and 23% (31 cases, and 1 with no value). Over amorphous materials of all sorts, they were 1% high and 2% for 50 bond lengths, and 1% high and 13% for 53 coordination numbers. No formation energy or thermal conductivity was compared.", "properties": {"density": {"bar": "met", "least_change_taken_as_resolved": "12%"}, "Young's modulus": {"bar": "missed, with an error in a change of 21% (23% among films), against a bar of 11% and 64% for predicting no change", "least_change_taken_as_resolved": "26%"}, "refractive index": {"bar": "missed, with an error in a change of 4.1% among films, against a bar of 3.5% and 19% for predicting no change", "least_change_taken_as_resolved": "7%"}, "dielectric constant κ": {"bar": "missed, with an error in a change of 37% (45% among films), against a bar of 15% and 90% for predicting no change", "least_change_taken_as_resolved": "57%"}, "Tauc gap": {"bar": "missed, with an error in a change of 23%, against a bar of 9% and 39% for predicting no change", "least_change_taken_as_resolved": "26%"}, "mean bond length": {"bar": "missed, with an error in a change of 2.7% among films, against a bar of 2% and 22% for predicting no change", "least_change_taken_as_resolved": "4%"}, "mean coordination number": {"bar": "missed, with an error in a change of 13% (15% among films), against a bar of 10% and 69% for predicting no change", "least_change_taken_as_resolved": "17%"}}}, "atoms_in_the_cell": {"Nb": 7, "O": 69, "Ta": 15, "Zr": 7}, "density_g_per_cm3": 5.931, "youngs_modulus_gpa": 85.237, "mean_coordination": 5.448, "mean_bond_length_angstrom": 1.981, "formation_energy_ev_per_atom": -3.096, "static_dielectric_constant": 18.113, "refractive_index": 2.075, "tauc_gap_ev": 4.546, "bulk_modulus_gpa": 74.066, "shear_modulus_gpa": 32.578, "electronic_dielectric_constant": 4.126, "hse06_gap_between_levels_at_gamma_ev": 4.53, "failures": [], "structure_from_the_learned_potential": {"cubic_cell_side_angstrom": 11.297, "positions_angstrom": {"Nb": [[2.735, 2.782, 6.336], [6.976, 4.382, 10.595], [11.068, 6.931, 8.958], [11.038, 2.446, 2.664], [9.826, 7.514, 5.946], [8.275, 8.001, 11.016], [3.8, 10.94, 7.921]], "O": [[2.706, 5.566, 2.953], [2.504, 1.849, 4.841], [4.812, 8.612, 3.393], [8.553, 10.448, 8.235], [6.375, 7.24, 8.354], [8.904, 0.508, 5.76], [5.771, 3.472, 3.503], [0.337, 7.127, 2.779], [9.536, 7.62, 1.083], [7.743, 1.336, 2.938], [9.622, 6.087, 7.468], [9.188, 7.944, 9.422], [10.386, 5.608, 10.018], [1.859, 7.156, 5.622], [7.492, 4.669, 5.831], [11.063, 8.242, 7.196], [3.832, 1.348, 7.261], [0.298, 9.209, 1.368], [2.932, 9.811, 6.676], [8.586, 7.715, 3.605], [7.583, 4.291, 8.688], [10.71, 8.751, 4.698], [2.13, 11.125, 8.848], [10.475, 6.012, 5.0], [3.418, 7.215, 8.317], [3.333, 4.336, 8.053], [5.584, 2.985, 9.788], [7.07, 9.852, 4.115], [8.125, 8.167, 6.319], [8.679, 3.658, 10.998], [4.15, 0.027, 3.415], [2.753, 8.028, 1.456], [1.102, 6.034, 8.105], [4.731, 11.107, 9.706], [9.624, 10.231, 2.574], [9.72, 3.001, 6.963], [6.031, 1.075, 5.123], [1.962, 9.535, 3.827], [8.27, 1.239, 10.226], [0.919, 5.527, 0.774], [0.792, 7.768, 10.341], [10.582, 0.747, 8.257], [0.362, 11.099, 5.927], [9.756, 1.339, 1.292], [0.925, 3.87, 3.345], [0.052, 2.898, 9.889], [0.033, 0.255, 10.602], [3.213, 4.344, 0.083], [9.899, 3.736, 2.0], [4.396, 5.969, 5.974], [0.896, 2.945, 1.067], [7.418, 6.276, 10.958], [4.687, 8.379, 10.682], [4.415, 3.36, 5.613], [6.498, 0.263, 0.681], [0.645, 0.635, 2.306], [6.872, 8.546, 1.366], [6.489, 3.437, 0.82], [3.419, 2.754, 2.374], [10.706, 2.073, 4.52], [1.904, 4.548, 5.852], [5.509, 9.964, 7.52], [6.992, 9.294, 10.134], [1.108, 2.108, 7.322], [9.366, 10.069, 11.147], [5.084, 5.379, 10.103], [3.972, 10.304, 0.986], [6.265, 6.424, 3.616], [2.678, 2.197, 9.763]], "Ta": [[5.463, 10.24, 11.125], [6.687, 8.184, 3.167], [0.994, 1.407, 9.207], [1.148, 7.453, 0.939], [3.51, 9.738, 2.75], [2.352, 4.115, 1.78], [10.122, 8.431, 2.811], [8.662, 4.482, 7.235], [9.399, 11.262, 9.643], [10.582, 1.278, 6.252], [7.52, 0.335, 4.449], [10.822, 10.993, 1.158], [2.799, 6.027, 6.901], [4.901, 7.095, 9.419], [3.874, 3.637, 9.761]], "Zr": [[1.078, 5.708, 4.223], [1.295, 9.334, 5.669], [7.178, 9.058, 7.909], [5.767, 4.884, 4.802], [10.708, 4.11, 0.043], [7.749, 1.832, 0.911], [4.474, 2.005, 3.947]]}}, "structure_relaxed_by_dft": {"cubic_cell_side_angstrom": 11.266, "positions_angstrom": {"Nb": [[2.726, 2.776, 6.315], [6.952, 4.383, 10.562], [11.023, 6.951, 8.892], [11.028, 2.455, 2.66], [9.753, 7.471, 5.855], [8.243, 8.014, 10.976], [3.781, 10.901, 7.896]], "O": [[2.745, 5.558, 2.95], [2.49, 1.825, 4.826], [4.789, 8.551, 3.368], [8.47, 10.476, 8.167], [6.381, 7.212, 8.344], [8.9, 0.512, 5.735], [5.797, 3.418, 3.491], [0.347, 7.105, 2.751], [9.499, 7.579, 1.073], [7.714, 1.319, 2.943], [9.588, 6.103, 7.419], [9.157, 7.974, 9.368], [10.348, 5.607, 9.953], [1.874, 7.134, 5.617], [7.497, 4.67, 5.794], [11.003, 8.227, 7.13], [3.821, 1.35, 7.252], [0.279, 9.189, 1.37], [2.93, 9.764, 6.657], [8.581, 7.672, 3.643], [7.554, 4.292, 8.666], [10.699, 8.713, 4.662], [2.097, 11.066, 8.824], [10.443, 5.965, 4.953], [3.445, 7.202, 8.33], [3.322, 4.304, 8.016], [5.598, 2.938, 9.764], [7.036, 9.79, 4.148], [8.057, 8.122, 6.263], [8.65, 3.672, 10.986], [4.178, 11.256, 3.436], [2.748, 8.031, 1.447], [1.107, 6.048, 8.071], [4.688, 11.061, 9.684], [9.581, 10.207, 2.59], [9.708, 2.997, 6.956], [6.029, 1.066, 5.164], [1.945, 9.504, 3.83], [8.254, 1.252, 10.223], [0.943, 5.525, 0.754], [0.761, 7.788, 10.292], [10.537, 0.735, 8.244], [0.362, 11.055, 5.937], [9.725, 1.36, 1.316], [0.955, 3.877, 3.334], [0.039, 2.889, 9.867], [0.004, 0.248, 10.577], [3.219, 4.312, 0.069], [9.894, 3.761, 2.007], [4.412, 5.962, 5.966], [0.906, 2.94, 1.065], [7.349, 6.31, 10.898], [4.706, 8.331, 10.746], [4.414, 3.35, 5.596], [6.472, 0.264, 0.689], [0.652, 0.637, 2.301], [6.89, 8.565, 1.366], [6.446, 3.452, 0.827], [3.441, 2.732, 2.365], [10.732, 2.092, 4.525], [1.921, 4.545, 5.832], [5.475, 9.929, 7.486], [6.961, 9.294, 10.093], [1.096, 2.1, 7.302], [9.315, 10.038, 11.142], [5.066, 5.327, 10.052], [3.913, 10.331, 0.991], [6.265, 6.375, 3.557], [2.658, 2.169, 9.749]], "Ta": [[5.42, 10.21, 11.117], [6.669, 8.15, 3.158], [0.98, 1.379, 9.187], [1.144, 7.448, 0.911], [3.478, 9.692, 2.746], [2.378, 4.098, 1.777], [10.098, 8.4, 2.79], [8.646, 4.477, 7.217], [9.334, 11.217, 9.612], [10.57, 1.289, 6.25], [7.502, 0.31, 4.457], [10.764, 10.981, 1.17], [2.819, 6.017, 6.908], [4.927, 7.073, 9.442], [3.881, 3.59, 9.719]], "Zr": [[1.106, 5.71, 4.209], [1.27, 9.286, 5.69], [7.152, 9.031, 7.86], [5.764, 4.859, 4.773], [10.679, 4.118, 0.029], [7.695, 1.844, 0.94], [4.486, 1.969, 3.955]]}}, "run_times": ["melt and quench on the learned potential PET-MAD-S 1.6 (with VASP's single points, to correct its pressure), 6 runs (98 to 102 atoms): 7,153 to 8,324 s each on 4 vCPUs (AMD EPYC).", "r²SCAN+rVV10 relaxation in VASP, 6 runs (98 to 102 atoms): 404 to 1,402 s each on 16 vCPUs (AMD EPYC, Intel Xeon).", "r²SCAN response to a field in VASP, 4 runs (98 to 102 atoms): 1,533 to 3,661 s each on 16 vCPUs (AMD EPYC, Intel Xeon).", "r²SCAN+rVV10 force constants in VASP, 4 runs (98 to 102 atoms): 626 to 986 s each on 16 vCPUs (AMD EPYC, Intel Xeon).", "r²SCAN+rVV10 elastic constants in VASP, 6 runs (98 to 102 atoms): 795 to 2,036 s each on 16 vCPUs (AMD EPYC, Intel Xeon).", "HSE06 levels in VASP, 4 runs (98 to 102 atoms): 170 to 376 s each on 16 vCPUs (AMD EPYC, Intel Xeon).", "r²SCAN optical spectrum in VASP, 4 runs (98 to 102 atoms): 609 to 1,188 s each on 16 vCPUs (AMD EPYC)."]}